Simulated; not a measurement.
{"formula": "FeV6Sb3O24", "space_group": "R3", "property": "magnetic ground state among collinear orders", "method": {"name": "r²SCAN+U (U = 2.5 eV on Fe and 1 eV on V)", "program": "dft", "known_error": "On oxides and halides with a U in our tests, it told rightly whether a magnet has a net moment or is an antiferromagnet in 158 of 184, missed measured ordered moments by 0.3 μB on average, and gave an order to 10 of 11 that really have none. Its competing phases and elements may have used one too. Put on one zero, their energies agreed within 0.13 meV per atom in nine of ten, but about one magnetic run in fifty ended in another state."}, "notes": ["The moments are spins alone, and a site's is that within a sphere whose radius is about 0.4 of its atom's shortest bond.", "A label such as O2 counts that element's sites, in the structure's order.", "The values with spin–orbit coupling rest on a further run, with no atom moved and the spins started along c. All the others leave it out.", "In our tests on oxides, the gap in r²SCAN with a U missed measured ones by 0.5 eV on average, and was about as often too wide as too narrow."], "caution": "Some of these results are doubtful; see the notes after them.", "structure": {"cell": {"a": 8.873, "c": 23.409}, "sites": [["Fe", "3a", 0, 0, -0.0039], ["V", "9b", 0.001, 0.2829, 0.1055], ["V", "9b", 0.0036, 0.718, 0.6042], ["Sb", "3a", 0, 0, 0.2095], ["Sb", "3a", 0, 0, 0.5006], ["Sb", "3a", 0, 0, 0.7141], ["O", "9b", -0.0162, 0.168, 0.7641], ["O", "9b", 0.0112, 0.1876, 0.0464], ["O", "9b", 0.0765, 0.8674, 0.2563], ["O", "9b", 0.0783, 0.8708, 0.5497], ["O", "9b", 0.1473, 0.6544, 0.6129], ["O", "9b", 0.1549, 0.6731, 0.3332], ["O", "9b", 0.2002, 0.4606, 0.8274], ["O", "9b", 0.206, 0.4585, 0.1197]], "relaxed_in": "r²SCAN+U (U = 2.5 eV on Fe and 1 eV on V)", "starting_structure": "a guess, made by putting other elements into another crystal's structure, and relaxing or resizing it with learned potentials"}, "values": {"magnetic_order": "ferromagnetic", "kind_of_order_is_decided_in_this_method": false, "net_moment_μB_per_formula_unit": 5.0, "magnetisation_T": 0.11, "site_moments_μB": {"Fe": 4.02, "O2": 0.05, "O5": 0.06}, "with_spin_orbit": {"sizes_of_spin_moments_μB": {"Fe": 4.01}, "net_spin_moment_μB_per_formula_unit": 5.0}, "without_it_on_the_same_k_points": {"sizes_of_spin_moments_μB": {"Fe": 4.02}, "net_spin_moment_μB_per_formula_unit": 5.0}}, "ground_state": {"method": "r²SCAN+U", "program": "dft", "energy_above_hull_meV_per_atom": 0}, "notes_on_the_results": {"notes": ["The magnetic order is undecided, since the lowest states are too close to rank with confidence. One of them has opposed spins and no net moment, and the values are for another. The spins lie 8.9 Å or more apart and hardly couple, so they would be paramagnetic at all but the lowest temperatures.", "This is the lowest state found from five collinear starts. With the full k-points, and relaxed only where that promised a gain, the best other state, in which the share of Fe–Fe pairs that are opposed is none at 8.87 Å and all at 9.33 Å, lies within 0.1 meV per Fe of it. The gap depends on the order: in r²SCAN+U and on the same k-points, another state, with opposed spins and no net moment, has a gap that is 0.05 eV wider."]}}